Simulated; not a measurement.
{"formula": "Se3S2", "space_group": "Cc", "property": "spin–orbit splittings at the band edges", "method": {"name": "r²SCAN with spin–orbit coupling", "program": "dft", "known_error": "In our tests on 11 semiconductors with no atom heavier than tellurium, r²SCAN's split-off energies were typically 5% under the measured ones (in Carrier and Wei, arXiv:cond-mat/0403409), while its gaps are usually too narrow, and its spin splittings have had only one test against measurement (Sakano et al., arXiv:1205.3005)."}, "notes": ["The bands, and so the gap, were made self-consistent with spin–orbit coupling, with no atom moved.", "Coordinates of k are in the reciprocal axes of the conventional cell.", "The remaining notes are on the crystal's structure and ground state.", "The gap in r²SCAN+rVV10 is typically 20 to 30% too narrow, by our tests."], "caution": "The crystal's structure or ground state is in some doubt; see the notes after the results.", "values": {"r²SCAN_gap_without_the_coupling_eV": 1.78, "r²SCAN_gap_with_the_coupling_eV": 1.75, "valence_top_at": "near k = (0.06, 0.02, −0.01)", "conduction_bottom_at": "near k = (0.46, 0, −0.46)", "valence_spin_splitting_meV": 5, "valence_spin_splitting_coefficient_α_eV_Å": 0.16, "conduction_spin_splitting_meV": 21}, "structure": {"cell": {"a": 8.909, "b": 13.42, "c": 5.981, "beta": 114.75}, "sites": [["Se", "4a", 0, 0.0622, 0], ["Se", "4a", 0.1406, 0.3355, 0.477], ["Se", "4a", 0.368, 0.1548, 0.9423], ["S", "4a", 0.2218, 0.179, 0.5437], ["S", "4a", 0.3651, 0.4371, 0.1092]], "relaxed_in": "r²SCAN+rVV10", "starting_structure": "a calculated one from the Open Quantum Materials Database"}, "ground_state": {"method": "r²SCAN+rVV10", "program": "dft", "energy_above_hull_meV_per_atom": 121, "magnetic_order": "none"}, "notes_on_the_results": {"notes": ["Without the coupling, neither edge is a threefold level that lies clear of the other bands, so no split-off energy is given.", "Spins at the valence edge: the band's two branches lie 4.8 meV apart. The edge lies 0.046 Å⁻¹ from Γ, where time reversal makes them meet, and 1.3 meV higher than the band there. Near Γ they part by 2αk, with a linear coefficient α of 0.16 eV Å roughly along [1 0 3] and next to nothing across it. The spins keep mostly to one axis, along [0 1 0]. Their component along it makes up 97% of their squared length, with each direction of k weighted by its splitting squared. By the same measure, Rashba's pattern makes up 45%.", "Spins at the conduction edge: the band's two branches lie 21 meV apart, with their spins along [0 1 0]. The edge is a valley away from the k-points at which time reversal makes them meet, so it has no linear coefficient. Of such points the band comes nearest to the edge at the zone-boundary point k = (0.5, 0.5, −0.5), 59 meV higher, near which its branches part by 2αk, with α of 0.11 eV Å roughly along [2 1 0], 0.07 roughly along [2 −3 −2], and next to nothing at right angles to both.", "The remaining notes are on the crystal's structure and ground state.", "The crystal's relaxation moved far from the starting structure."]}, "run_times": {"this_property": ["r²SCAN single point, 2 runs (10 atoms): 12 s (36 k-points) and 32 s (144 k-points) on 4 vCPUs (AMD EPYC).", "r²SCAN single point with band energies (10 atoms, 36 k-points, bands at 91 k-points): 16 s on 16 vCPUs (AMD EPYC).", "r²SCAN single point with band energies, 3 runs (10 atoms, 36 k-points): from 19 s (bands at 17 k-points) to 25 s (bands at 37 k-points) on 4 vCPUs (AMD EPYC), summing to 68 s.", "r²SCAN+SOC single point with band energies (10 atoms, 36 k-points, with a search for the band edges over many further k-points): 45 s on 16 vCPUs (AMD EPYC).", "Together these used 24 vCPU-minutes."]}}